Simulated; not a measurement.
{"subject": "A step of wet etching: the Si–O bond of SiF₃–OSi(OH)₃, attacked in water by F⁻, with no further water molecules", "context": "The cluster is a free molecule that stands for one site of SiO₂, with no lattice to hold it. The etchant is met in ammonium fluoride and buffered HF. Clusters and etchants are crossed systematically, so this needn't be a workable etch, and one step's rate isn't a film's etch rate.", "cluster_smiles": "O[Si](O)(O)[O:2][Si:1](F)(F)F", "etchant_smiles": "[F-:3]", "numbered_atoms": "1 is the centre, 2 leaves it, and 3 or an atom like it attacks. Protons on N, O, S and halogens are free to move, so the names are of the starting forms.", "total_charge": -1, "method": {"search": "A learned potential (OrbMol-v2), with a correction for the solvent that we fitted to DFT, searched at random for the complexes, intermediates and saddles, with protons passing directly or by way of the other molecules. It kept only paths on which the named etchant breaks the named bond, though a water may bind the centre too, and which leave the cluster's other bonds whole. So an attack by another of the molecules, on another bond or on a capping group may be faster. Most of that search ran on a quicker network that we taught to copy the potential, which then refined the lowest. All structures are closed shells, so no path by way of radicals, or of the solid's own electrons and holes, was searched.", "structures_and_vibrations": "B3LYP-D4 in PySCF, in a C-PCM continuum of water with SMD's radii (but at least 2 Å for metals), then converged the lowest candidates, followed each saddle downhill to both its ends by relaxations in short steps, and gave the vibrations, by differences of its forces. Its basis is def2-SVP on H to F, and def2-TZVP on heavier atoms without the main groups' f functions, with diffuse functions on N, chalcogens and halogens. Every structure, vibration and energy here is from DFT or beyond. ", "energies": "Final energies are single points by PySCF, in the def2-TZVPD basis with density fitting, in SMD's continuum of water at 25 °C, with SMD18's radii for Br and I and at least 2 Å for each metal. Elements past Kr have def2's scalar-relativistic core potentials, and there is no other relativity, no spin–orbit coupling and no counterpoise correction. The second continuum is C-PCM, with 1.2 times the van der Waals radii (1.32 Å for H, and at least 2.4 Å for metals) and no surface tensions. The values in a vacuum are on the same structures. There most ions with two or more negative charges don't bind their last electrons, which only the basis holds in. CCSD(T) is a composite estimate of its basis limit in a vacuum, with ωB97M-V's solvation energy added: Hartree–Fock in quadruple zeta, MP2's correlation extrapolated from triple and quadruple zeta (both by PySCF), and Psi4's DLPNO-CCSD(T) less its local MP2 in triple zeta, with its normal cut-offs, but for a tight one on pairs and looser ones on triples. The bases are jun-cc-pV(n+d)Z for H, B to F and Al to Cl, cc-pwCVnZ for the d block, and aug-cc-pwCVnZ less its highest diffuse shell for the heavier p block, with core potentials from Cu on. The d block's outer cores and the heavier p block's d shells are correlated, and other cores are frozen. On 14 small reactions of ours, the local approximation was 0.014 eV (0.6% of their mean size) from canonical CCSD(T) on average, and at most 0.04 eV (3%), and bound every complex a little too weakly.", "charges_and_bond_orders": "Charges, Wiberg's bond orders (both in intrinsic atomic orbitals) and frontier levels are ωB97M-V's in SMD. Atoms are numbered by their lines in that point's own structure, and angles are in degrees.", "free_energies": "A free energy adds to each method's energy the zero-point and thermal terms of a rigid rotor and harmonic oscillator, with Grimme's free-rotor entropy for soft modes, at 1 mol/L. Each state is the lowest arrangement that was found for it, with no symmetry number or entropy of conformers, so values are for one bond. Changes of conformer and of hydrogen bonds, the moves of protons away from an intermediate's centre or within the reactants' and products' complexes, and a metal's uptake of water are all taken to be fast.", "barriers_and_rates": "The barrier is the largest rise in free energy along the path, from the separate reactants, their complex, or any intermediate that is reached before that rise's top. B3LYP-D4, with estimated thermal terms, judges which minima off the path are so reached. But where such a minimum seemed deep enough to raise the barrier, and its way in lay within about 30 kJ/mol of that top, ωB97M-V at 25 °C settles it for all methods. Every method's barrier is along the path that is lowest by ωB97M-V, which needn't be its own lowest. Rates are Eyring's, with no tunnelling or recrossing. The continuum is that of pure water at 25 °C at every temperature, which is a rough stand-in for a hot or concentrated bath, and its own entropy is counted in the energy. Bringing molecules together costs a gas's entropy here, so a barrier from the separate reactants probably grows too fast with temperature, by roughly 15 kJ/mol in 100 K, and these rates give no reliable activation energy."}, "known_errors": "These calculations missed their check against measurements, in every method. On 31 measured rates of molecules in water, ωB97M-V's barriers are 13 kJ/mol (17%) off on average, which is over a hundredfold in rate. It orders 49 of 53 clearly different pairs of molecules' rates rightly, but its differences are about as far off as the measured ones are large. Against 19 etch rates of Si, Ge and their compounds, each taken as one site's barrier, it's 27 kJ/mol (30%) off, and orders only 16 of 21 clear pairs rightly, so it doesn't predict selectivities. Its 22 activation energies are 30 kJ/mol (51%) too low on average. No molecule tested an oxidation, fluoride's attack on Si, or any bond of Si or Ge but Si–O, and nothing tested HfO₂, ZrO₂, a low-k film or any III–V compound but AlN. For Si–O bonds, ωB97M-V's barriers are 13 kJ/mol (19%) too high on average for four methylsiloxanes with H₃O⁺ and OH⁻, but 30 (30%) too low against six etch rates of silica. The continuum alone hydrates a small ion too weakly, so with few waters the separate reactants lie too high, by tens of kJ/mol where there are none, and the levels above them are too low. The barrier can still be much higher, with so little water to carry a proton or hydrate the group that leaves. In our own tests, three new searches in place of the one, with an earlier and less thorough way of following them up, moved 102 barriers by 4 kJ/mol (6%) on average, 13 of them by over 10, and by at most 26. Converging and vibrating the structures again in a triple-zeta basis on every atom moved 21 smaller cases' barriers by 1.2 kJ/mol (1.4%) on average, and by at most 4. The forces leave out the grid's response. Adding it, on a finer grid, moved 34 structures' free energies by 0.3 kJ/mol on average (0.4% of a typical barrier), and by at most 3.", "separate_reactants": {"about": "The zero of every level is the cluster alone at 1 mol/L, and the etchant together with its waters at 1 mol/L, each in the continuum.", "cluster": {"centre": "Si6", "centre's_charge": 2.16, "centre's_neighbours": [{"atoms": "Si6–O5", "group": "O(Si), which leaves", "length_ang": 1.58, "bond_order": 0.79, "charge": -1.03, "hydrogen_bonds_accepted": 0}, {"atoms": "Si6–F7", "group": "F", "length_ang": 1.584, "bond_order": 0.66, "charge": -0.57, "hydrogen_bonds_accepted": 0, "angle_from_the_leaving_atom": 112}, {"atoms": "Si6–F8", "group": "F", "length_ang": 1.582, "bond_order": 0.67, "charge": -0.57, "hydrogen_bonds_accepted": 0, "angle_from_the_leaving_atom": 111}, {"atoms": "Si6–F9", "group": "F", "length_ang": 1.584, "bond_order": 0.66, "charge": -0.57, "hydrogen_bonds_accepted": 0, "angle_from_the_leaving_atom": 112}], "highest_filled_eV": -11.769, "lowest_empty_eV": 0.443, "imaginary_modes_counted_as_real_per_cm": ["36i"]}, "etchant_with_its_waters": {"molecules": "F⁻", "highest_filled_eV": -10.196}}, "mechanism": "associative: the centre takes a new group, and the bond breaks afterwards", "lowest_path_found": [{"point": "the reactants' complex", "molecules": "Si₂H₃O₄F₃ + F⁻", "free_energy_at_25_C_kJ_per_mol": {"ωB97M-V": -49.4, "PBE0-D3(BJ)": -54.0, "r²SCAN-D4": -62.4, "LC-ωPBE-D3(BJ)": -46.1, "CCSD(T)": -50.2, "ωB97M-V in C-PCM": -47.5}, "energy_without_thermal_terms_by_ωB97M-V_kJ_per_mol": -70.1, "centre": "Si6", "centre's_charge": 2.14, "centre's_neighbours": [{"atoms": "Si6–O5", "group": "O(Si), which leaves", "length_ang": 1.574, "bond_order": 0.81, "charge": -1.03, "hydrogen_bonds_accepted": 0}, {"atoms": "Si6–F7", "group": "F", "length_ang": 1.586, "bond_order": 0.66, "charge": -0.57, "hydrogen_bonds_accepted": 0, "angle_from_the_leaving_atom": 114}, {"atoms": "Si6–F8", "group": "F", "length_ang": 1.591, "bond_order": 0.65, "charge": -0.57, "hydrogen_bonds_accepted": 0, "angle_from_the_leaving_atom": 110}, {"atoms": "Si6–F9", "group": "F", "length_ang": 1.586, "bond_order": 0.66, "charge": -0.57, "hydrogen_bonds_accepted": 0, "angle_from_the_leaving_atom": 114}]}, {"point": "saddle 1", "what": "Between the two ends of its descents, Si6–F10 forms.", "unstable_mode_per_cm": "50i", "that_mode_mostly_changes": ["Si6–F10"], "free_energy_at_25_C_kJ_per_mol": {"ωB97M-V": -45.6, "PBE0-D3(BJ)": -48.7, "r²SCAN-D4": -58.3, "LC-ωPBE-D3(BJ)": -41.2, "CCSD(T)": -45.8, "ωB97M-V in C-PCM": -43.6}, "energy_without_thermal_terms_by_ωB97M-V_kJ_per_mol": -71.4, "centre": "Si6", "centre's_charge": 2.13, "centre's_neighbours": [{"atoms": "Si6–O5", "group": "O(Si), which leaves", "length_ang": 1.577, "bond_order": 0.81, "charge": -1.03, "hydrogen_bonds_accepted": 0}, {"atoms": "Si6–F7", "group": "F", "length_ang": 1.585, "bond_order": 0.66, "charge": -0.57, "hydrogen_bonds_accepted": 0, "angle_from_the_leaving_atom": 115}, {"atoms": "Si6–F8", "group": "F", "length_ang": 1.596, "bond_order": 0.64, "charge": -0.58, "hydrogen_bonds_accepted": 0, "angle_from_the_leaving_atom": 108}, {"atoms": "Si6–F9", "group": "F", "length_ang": 1.585, "bond_order": 0.66, "charge": -0.57, "hydrogen_bonds_accepted": 0, "angle_from_the_leaving_atom": 115}, {"atoms": "Si6–F10", "group": "F", "length_ang": 2.971, "bond_order": 0.06, "charge": -0.73, "hydrogen_bonds_accepted": 1, "angle_from_the_leaving_atom": 78}]}, {"point": "intermediate 1", "what": "an adduct", "molecules": "Si₂H₃O₄F₄⁻", "free_energy_at_25_C_kJ_per_mol": {"ωB97M-V": -113.9, "PBE0-D3(BJ)": -110.4, "r²SCAN-D4": -119.5, "LC-ωPBE-D3(BJ)": -107.5, "CCSD(T)": -114.3, "ωB97M-V in C-PCM": -112.1}, "energy_without_thermal_terms_by_ωB97M-V_kJ_per_mol": -148.4, "centre": "Si6", "centre's_charge": 2.06, "centre's_neighbours": [{"atoms": "Si6–O5", "group": "O(Si), which leaves", "length_ang": 1.65, "bond_order": 0.68, "charge": -1.03, "hydrogen_bonds_accepted": 0}, {"atoms": "Si6–F7", "group": "F", "length_ang": 1.636, "bond_order": 0.6, "charge": -0.6, "hydrogen_bonds_accepted": 0, "angle_from_the_leaving_atom": 120}, {"atoms": "Si6–F8", "group": "F", "length_ang": 1.683, "bond_order": 0.53, "charge": -0.65, "hydrogen_bonds_accepted": 0, "angle_from_the_leaving_atom": 92}, {"atoms": "Si6–F9", "group": "F", "length_ang": 1.636, "bond_order": 0.6, "charge": -0.6, "hydrogen_bonds_accepted": 0, "angle_from_the_leaving_atom": 120}, {"atoms": "Si6–F10", "group": "F", "length_ang": 1.717, "bond_order": 0.49, "charge": -0.63, "hydrogen_bonds_accepted": 1, "angle_from_the_leaving_atom": 92}]}, {"point": "held point 1", "what": "No lower saddle was found for this part, in which Si6–O5 breaks. In its place this is the structure relaxed with O5–Si6 held apart, from which DFT falls to the bonded side when it's let go.", "force_left_on_that_bond_eV_per_ang": 0.11, "free_energy_at_25_C_kJ_per_mol": {"ωB97M-V": 25.2, "PBE0-D3(BJ)": 29.3, "r²SCAN-D4": 17.6, "LC-ωPBE-D3(BJ)": 38.4, "CCSD(T)": 19.2, "ωB97M-V in C-PCM": 47.8}, "energy_without_thermal_terms_by_ωB97M-V_kJ_per_mol": -0.6, "note": "By ωB97M-V, with the thermal terms, it lies under a neighbouring minimum, and so is no barrier from that side.", "centre": "Si6", "centre's_charge": 2.2, "centre's_neighbours": [{"atoms": "Si6–O5", "group": "O(Si), which leaves", "length_ang": 3.366, "bond_order": 0.04, "charge": -1.22, "hydrogen_bonds_accepted": 0}, {"atoms": "Si6–F7", "group": "F", "length_ang": 1.57, "bond_order": 0.68, "charge": -0.55, "hydrogen_bonds_accepted": 0, "angle_from_the_leaving_atom": 73}, {"atoms": "Si6–F8", "group": "F", "length_ang": 1.572, "bond_order": 0.68, "charge": -0.55, "hydrogen_bonds_accepted": 0, "angle_from_the_leaving_atom": 73}, {"atoms": "Si6–F9", "group": "F", "length_ang": 1.577, "bond_order": 0.67, "charge": -0.56, "hydrogen_bonds_accepted": 0, "angle_from_the_leaving_atom": 179}, {"atoms": "Si6–F10", "group": "F", "length_ang": 1.571, "bond_order": 0.68, "charge": -0.56, "hydrogen_bonds_accepted": 0, "angle_from_the_leaving_atom": 71}]}, {"point": "the products' complex", "molecules": "SiH₃O₄⁻ + SiF₄", "free_energy_at_25_C_kJ_per_mol": {"ωB97M-V": 29.1, "PBE0-D3(BJ)": 32.3, "r²SCAN-D4": 21.5, "LC-ωPBE-D3(BJ)": 41.1, "CCSD(T)": 22.9, "ωB97M-V in C-PCM": 53.6}, "energy_without_thermal_terms_by_ωB97M-V_kJ_per_mol": 5.7, "centre": "Si6", "centre's_charge": 2.21, "centre's_neighbours": [{"atoms": "Si6–O5", "group": "O(Si), which leaves", "length_ang": 3.9, "bond_order": 0, "charge": -1.23, "hydrogen_bonds_accepted": 0}, {"atoms": "Si6–F7", "group": "F", "length_ang": 1.57, "bond_order": 0.68, "charge": -0.56, "hydrogen_bonds_accepted": 0}, {"atoms": "Si6–F8", "group": "F", "length_ang": 1.575, "bond_order": 0.68, "charge": -0.56, "hydrogen_bonds_accepted": 0}, {"atoms": "Si6–F9", "group": "F", "length_ang": 1.57, "bond_order": 0.68, "charge": -0.55, "hydrogen_bonds_accepted": 0}, {"atoms": "Si6–F10", "group": "F", "length_ang": 1.57, "bond_order": 0.68, "charge": -0.55, "hydrogen_bonds_accepted": 0}], "imaginary_modes_counted_as_real_per_cm": ["24i"]}], "barrier": {"at_25_C_kJ_per_mol": {"ωB97M-V": 143.0, "PBE0-D3(BJ)": 142.7, "r²SCAN-D4": 141.1, "LC-ωPBE-D3(BJ)": 148.6, "CCSD(T)": 137.2, "ωB97M-V in C-PCM": 165.8}, "range_over_the_methods_kJ_per_mol": 28.6, "that_range_as_percent_of_ωB97M-V's_barrier": 20, "by_ωB97M-V_it_runs": "from intermediate 1 to the products' complex", "its_parts_by_ωB97M-V_kJ_per_mol": {"energy_in_a_vacuum": 228.7, "the_continuum": -74.7, "zero_point_energy": -4.4, "thermal_enthalpy": 4.4, "minus_T_times_entropy": -11.0}, "the_same_rise_by_the_structures'_B3LYP-D4_kJ_per_mol": 150.5}, "rates": [{"celsius": 25, "barrier_by_ωB97M-V_kJ_per_mol": 143.0, "log10_of_the_rate_per_second_with_1_mol_per_L_of_etchant": {"ωB97M-V": -12.3, "PBE0-D3(BJ)": -12.2, "r²SCAN-D4": -11.9, "LC-ωPBE-D3(BJ)": -13.2, "CCSD(T)": -11.2, "ωB97M-V in C-PCM": -16.2}, "log10_of_the_dilute_rate_constant_from_the_separate_reactants_by_ωB97M-V_L_per_mol_s": 7.7}, {"celsius": 80, "barrier_by_ωB97M-V_kJ_per_mol": 141.7, "log10_of_the_rate_per_second_with_1_mol_per_L_of_etchant": {"ωB97M-V": -8.1, "PBE0-D3(BJ)": -8.1, "r²SCAN-D4": -7.8, "LC-ωPBE-D3(BJ)": -8.9, "CCSD(T)": -7.2, "ωB97M-V in C-PCM": -11.5}}], "net_reaction": {"about": "That bond's reaction with the neutral reagent, between separate molecules in the continuum with no explicit water, each at 1 mol/L but for water, which is pure. Against eight measured equilibria, ωB97M-V's net reactions are 28 kJ/mol (109%) too favourable for the four in which HF replaces a borate's OH, and 6 (47%) off on average for the rest. Against the NBS tables (Wagman et al., J. Phys. Chem. Ref. Data 11, Suppl. 2, 1982), ωB97M-V in SMD hydrates a lone HF 14 kJ/mol (43%) too weakly, and a water 4 kJ/mol (16%) too strongly, which by itself makes the side with HF too high.", "smiles": "F + O[Si](O)(O)O[Si](F)(F)F >> F[Si](F)(F)F + O[Si](O)(O)O", "free_energy_at_25_C_kJ_per_mol": {"ωB97M-V": -12.5, "PBE0-D3(BJ)": -11.0, "r²SCAN-D4": -15.7, "LC-ωPBE-D3(BJ)": -8.5, "CCSD(T)": -12.9, "ωB97M-V in C-PCM": -8.7}, "energy_without_thermal_terms_by_ωB97M-V_kJ_per_mol": -4.9}, "other_saddles_or_held_points": {"about": "These are the structures' own B3LYP-D4 energies, with no thermal terms, above the reactants' complex. None is on the paths above.", "list": [{"between": ["the products' complex", "an adduct"], "is_a_saddle": false, "energy_kJ_per_mol": 96.4, "changing_bonds_ang": ["O–Si 3.37"]}, {"between": ["intermediate 1", "an adduct"], "is_a_saddle": true, "energy_kJ_per_mol": 125.5, "changing_bonds_ang": ["O–H 1.41", "O–H 1.16"]}]}, "starts_in_the_search": 13801, "doubts": ["Some of these results are doubtful; see the notes after them."], "series": ["Si–OSi(OH)₃, with OH or F on the centre, in which what changes is the number of F groups on the centre", "SiF–OSi(OH)₃, with F or OSi(OH)₃ on the centre, in which what changes is the number of OSi(OH)₃ groups on the centre", "SiF₃ bound to another Si through O, in which what changes is the group that leaves", "SiF₃ bound to a glass's dopant through O, in which what changes is the group that leaves", "MF₃–OM(OH)₃, in which what changes is the element M", "MF₃–OSi(OH)₃, in which what changes is the element M", "SiF₃–OSi(OH)₃ with each etchant"], "structures_ang": {"the separate cluster": ["O -0.281 1.280 1.276", "Si -0.908 -0.029 0.536", "O -2.305 0.234 -0.246", "O -1.263 -1.268 1.523", "O 0.275 -0.456 -0.522", "Si 1.671 -0.263 -1.237", "F 1.926 1.240 -1.670", "F 1.758 -1.148 -2.545", "F 2.882 -0.685 -0.307", "H -0.795 1.749 1.951", "H -2.367 0.950 -0.896", "H -0.592 -1.604 2.136"], "the reactants' complex": ["O -1.842 0.121 -1.644", "Si -0.273 0.280 -1.187", "O 0.241 1.687 -1.845", "O 0.689 -0.918 -1.593", "O -0.278 0.449 0.470", "Si 0.180 0.103 1.936", "F -0.249 -1.345 2.418", "F -0.511 1.105 2.960", "F 1.737 0.263 2.188", "F 1.751 -2.068 0.159", "H -2.336 -0.653 -1.334", "H -0.328 2.468 -1.776", "H 1.219 -1.492 -0.752"], "saddle 1": ["O -1.834 0.111 -1.646", "Si -0.267 0.285 -1.196", "O 0.234 1.692 -1.861", "O 0.710 -0.907 -1.610", "O -0.251 0.438 0.458", "Si 0.215 0.057 1.916", "F -0.258 -1.372 2.413", "F -0.471 1.073 2.938", "F 1.766 0.223 2.196", "F 1.650 -1.966 0.280", "H -2.325 -0.661 -1.327", "H -0.349 2.465 -1.813", "H 1.178 -1.437 -0.749"], "intermediate 1": ["O 0.075 -0.924 -2.396", "Si 0.452 -0.924 -0.805", "O -0.507 -1.949 0.042", "O 1.999 -1.446 -0.834", "O 0.338 0.564 -0.164", "Si -0.422 1.494 0.968", "F -1.804 2.282 0.587", "F 0.465 2.855 0.527", "F 0.183 1.605 2.485", "F -1.385 0.178 1.507", "H -0.830 -0.695 -2.654", "H -1.034 -1.498 0.729", "H 2.468 -1.543 0.007"], "held point 1": ["O -2.187 -0.305 -0.332", "Si -0.900 -1.130 0.345", "O -1.598 -2.579 0.806", "O 0.017 -1.558 -0.985", "O -0.126 -0.371 1.479", "Si 1.560 1.924 -0.317", "F 2.377 0.585 -0.398", "F 0.140 1.778 -0.974", "F 2.351 3.019 -1.131", "F 1.441 2.422 1.168", "H -2.005 0.617 -0.563", "H -1.997 -2.581 1.688", "H 0.927 -1.822 -0.788"], "the products' complex": ["O -1.501 -0.694 -0.212", "Si -1.064 0.895 -0.490", "O -2.469 1.766 -0.766", "O -0.550 1.266 1.057", "O -0.042 1.141 -1.653", "Si 2.109 -1.385 0.397", "F 1.086 -1.611 1.567", "F 3.399 -2.241 0.687", "F 1.496 -1.861 -0.969", "F 2.524 0.127 0.320", "H -1.670 -1.220 -1.007", "H -3.161 1.674 -0.094", "H -0.157 2.143 1.165"]}, "notes_on_the_results": {"doubts": ["The highest point of the climb is the products' complex, and no saddle, so the barrier is only a rough one."]}, "run_times": ["search by a learned potential (OrbMol-v2) plus a model of solvation, 2 runs (12 to 13 atoms): 83 to 1,201 s each on 16 vCPUs (AMD EPYC, Intel Xeon).", "convergence of saddles, with the descents to their ends, by B3LYP-D4 in C-PCM water, in PySCF, 4 runs (13 atoms): 254 to 473 s each on 8 vCPUs (AMD EPYC, Intel Xeon).", "relaxation of the lowest candidates by B3LYP-D4 in C-PCM water, in PySCF, 3 runs (13 atoms): 230 to 323 s each on 8 vCPUs (AMD EPYC, Intel Xeon).", "vibrations by B3LYP-D4 in C-PCM water, in PySCF, 6 runs (12 to 13 atoms): 113 to 210 s each on 16 vCPUs (AMD EPYC, Intel Xeon).", "def2-TZVPD single points in PySCF, in four functionals in SMD water, and in ωB97M-V also in C-PCM and a vacuum, 11 runs (1 to 13 atoms): 8 to 362 s each on 4 vCPUs (AMD EPYC, Intel Xeon).", "relaxation of the lowest candidates by B3LYP-D4 in C-PCM water, in PySCF, 5 runs (1 to 12 atoms): 10 to 435 s each on 4 vCPUs (AMD EPYC, Intel Xeon).", "search by a learned potential (OrbMol-v2) plus a model of solvation, 3 runs (2 to 9 atoms): 11 to 208 s each on 4 vCPUs (AMD EPYC, Intel Xeon).", "vibrations by B3LYP-D4 in C-PCM water, in PySCF, 3 runs (2 to 9 atoms): 7 to 62 s each on 4 vCPUs (AMD EPYC)."]}